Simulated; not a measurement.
{"formula": "Tl2HgBe2F8", "space_group": "R-3m", "property": "effective masses", "method": {"name": "r²SCAN+rVV10 without spin–orbit coupling or phonons, as the bare bands' conductivity masses, averaged over each edge's carriers at 300 K", "program": "The DFT code and BoltzTraP2 26.3.1", "known_error": "We have no test on bands as narrow as its holes', whose masses depend strongly on the functional, and whose real carriers often hop as small polarons, while in our tests the electrons' masses of 12 semiconductors were 8% off HSE06's."}, "notes": ["A carrier's mass is the harmonic mean over directions.", "The distance to the next band is the least at one k-point, among the states within 0.1 eV of the edge.", "Coordinates of k are in the reciprocal axes of the conventional cell.", "The remaining notes are on the crystal's structure and ground state.", "Without spin–orbit coupling, the gap in r²SCAN+rVV10 of a halide of Tl or Pb is typically about 10% too narrow."], "caution": "Some of these results are doubtful; see the notes after them.", "structure": {"cell": {"a": 5.323, "c": 21.931}, "sites": [["Tl", "6c", 0, 0, 0.2064], ["Hg", "3a", 0, 0, 0], ["Be", "6c", 0, 0, 0.3876], ["F", "6c", 0, 0, 0.3185], ["F", "18h", 0.1585, 0.8415, 0.588]], "relaxed_in": "r²SCAN+rVV10", "starting_structure": "a calculated one, made by putting other elements into a structure from the Materials Project or the Crystallography Open Database and relaxing it with the learned potential PET-OMat"}, "values": {"electron_mass_mₑ": 2.3, "electron_masses_by_direction_mₑ": {"in the ab plane": 1.7, "along c": 8.4}, "electron_density_of_states_mass_mₑ": 2.8, "effective_density_of_conduction_states_at_300_K_per_cm3": 1.2e+20, "conduction_bottom_at": "zone-boundary point k = (0, 0, 1.5)", "distance_to_the_next_conduction_band_eV": 2.9, "hole_mass_mₑ": 4.0, "hole_masses_by_direction_mₑ": {"in the ab plane": 3.9, "along c": 4.2}, "hole_density_of_states_mass_mₑ": 9.9, "effective_density_of_valence_states_at_300_K_per_cm3": 7.9e+20, "valence_top_at": "near k = (0.03, 0.18, 0.19)", "distance_to_the_next_valence_band_eV": 0.83}, "ground_state": {"method": "r²SCAN+rVV10", "program": "dft", "energy_above_hull_meV_per_atom": 2, "magnetic_order": "none"}, "notes_on_the_results": {"notes": ["HSE06 puts the valence top at Γ, so the holes' masses may differ from these."]}, "run_times": {"this_property": ["r²SCAN+rVV10 single point with band energies, 2 runs (13 atoms, 108 k-points): 9 s (bands at 1 k-point) and 21 s (bands at 40 k-points) on 4 vCPUs (Intel Xeon).", "r²SCAN+rVV10 single point with band energies, 4 runs (13 atoms, 108 k-points): from 10 s (bands at 93 k-points) to 17 s (bands at 320 k-points) on 16 vCPUs (Intel Xeon), summing to 57 s.", "BoltzTraP2, band interpolation and Boltzmann transport (13 atoms, 2 bands, 351 irreducible k-points): 4 s on 4 vCPUs (AMD EPYC).", "Together these used 17 vCPU-minutes."]}}